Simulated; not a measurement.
{"formula": "InAs", "space_group": "F-43m", "property": "dielectric response", "method": {"name": "r²SCAN perturbation theory for the field, and r²SCAN+rVV10 finite displacements for the vibrations, at 0 K", "program": "dft", "known_error": "In our tests against measurements, in r²SCAN, electronic permittivities were typically 5% off (81 crystals)."}, "caution": "Some of these results are doubtful; see the notes after them.", "values": {"static_permittivity": null, "electronic_permittivity": null, "ionic_permittivity": null, "refractive_index": null, "principal_refractive_indices": null, "birefringence": null, "reflectance_below_the_gap": null, "electronic_polarisability_Å3_per_formula_unit": null, "static_permittivity_tensor": null, "electronic_permittivity_tensor": null, "born_charges_e": null, "infrared_active_frequencies_cm-1": null, "permittivity_that_each_adds": null, "other_optical_frequencies_cm-1": null, "highest_polar_longitudinal_frequency_cm-1": null}, "structure": {"cell": {"a": 6.083}, "sites": [["In", "4a", 0, 0, 0], ["As", "4c", 0.25, 0.25, 0.25]], "relaxed_in": "r²SCAN+rVV10", "starting_structure": "a measured one from the Crystallography Open Database"}, "measured": ["The measured highest Raman-active phonon that isn't an LO mode is 217 cm⁻¹, at room temperature, by Raman scattering (Liu et al., arXiv:1704.04770, 2017).", "The measured static permittivity is 15.15, at 4 K, by infrared spectroscopy (quoted by Young and Frederikse, Journal of Physical and Chemical Reference Data, 1973).", "The measured electronic permittivity is 12.25, at 300 K (quoted by Skelton et al., arXiv:2005.00277, 2020).", "The measured refractive index is 3.42, for light of 10 μm (quoted by Durvasula and Murarka, GACIAC HB-84-01, 1984).", "A measured frequency includes anharmonicity, which a harmonic one leaves out, and a mode that the measurement doesn't see can lie higher.", "A static permittivity can change greatly with temperature where a phonon is soft.", "An index that is measured with visible or near-infrared light lies above its long-wavelength limit, and the more so the nearer the light is to the gap."], "ground_state": {"method": "r²SCAN+rVV10", "program": "dft", "energy_above_hull_meV_per_atom": 0, "magnetic_order": "none"}, "notes_on_the_results": {"notes": ["The numbers that follow are only as calculated, and are too unsure to count as results. In r²SCAN+rVV10 the least direct gap is only 0.13 eV, which is too small for us to rely on the response to a field.", "Electronic permittivity ε∞, with the ions held: 13.80. Well below the gap and above the vibrations, the mean gives a refractive index of 3.715.", "Born charges in e, as means over directions: In +2.59, As −2.59.", "Static permittivity, with the ions free and the cell held: 16.6. The ions' part of the static permittivity comes from the vibration at 214 cm⁻¹, whose kinetic energy is 61% As and 39% In.", "Optical vibrations at Γ, without the longitudinal shift, in cm⁻¹: 214* (×3). Those marked * are infrared-active. With the field that a long polar wave brings, the highest frequency in any direction is 235 cm⁻¹.", "The remaining notes are on the crystal's structure and ground state.", "In r²SCAN+rVV10, a gap as narrow as this crystal's is often half the real one, or less."]}, "run_times": {"this_property": ["r²SCAN+rVV10 finite-difference Γ-point phonons with their ground state (2 atoms, 9×9×9 k-mesh): 21 s on 4 vCPUs (Intel Xeon).", "r²SCAN DFPT permittivity and Born charges with their ground state (2 atoms, 9×9×9 k-mesh, 12×12×12 k-mesh for the field's response in a reduced basis): 43 s on 4 vCPUs (Intel Xeon).", "Together these used 4.3 vCPU-minutes."]}}